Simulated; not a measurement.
{"formula": "Sm3Au3Bi4", "space_group": "I-43d", "property": "point defect", "of": {"defect": "Au vacancy"}, "method": {"name": "HSE06 supercell at one k-point, with the atoms held where r²SCAN+rVV10 left them after a search in PBEsol, and corrected for its size", "program": "VASP 6.6.1, with our DFT code for the band gap and the permittivities, and pydefect 0.10.1 for the correction"}, "notes": ["Charges from +1 to −1 were calculated, in a supercell of 60 atoms whose images lie 10.1 Å apart. There, at one mean-value k-point, away from Γ, VASP relaxed five defect structures with PBEsol, and then, with r²SCAN+rVV10, the best at each charge that the defect held. A relaxation stops, often at its first step in the second functional, once it is predicted to gain under 4 meV more in the first or 8 meV in the second, and that gain is counted. One that runs out of steps may have up to 50 meV left. The size correction (after Kumagai and Oba) uses a static permittivity of 36.", "A shallow level's depth isn't the hybrid's own, since the model takes its mass and permittivity from the study in r²SCAN.", "The remaining notes are on the crystal's structure and ground state.", "Sm is calculated as trivalent, with its 4f electrons held in the core, so their moment and levels are left out. Its PAW file is pslibrary's, regenerated with an added f projector that was set by agreement with VASP.", "Sm's empty 4f level may really lie below the conduction band, and narrow the gap.", "Without spin–orbit coupling, the gap in r²SCAN+rVV10 of a compound of Pb, Bi or Po can be far wider than the real one, as it is in PbTe and Bi₂Te₃."], "caution": "Some of these results are doubtful; see the notes after them.", "values": {"host_band_gap_eV": 0.77, "stable_charges": [0, -1], "transition_levels": [{"charges": "0/-1", "above_valence_band_eV": 0.0, "below_conduction_band_eV": 0.77, "kind": "shallow acceptor"}]}, "structure": {"cell": {"a": 10.136}, "sites": [["Sm", "12a", 0.375, 0, 0.25], ["Au", "12b", 0.875, 0, 0.25], ["Bi", "16c", 0.0896, 0.0896, 0.0896]], "relaxed_in": "r²SCAN+rVV10", "starting_structure": "a calculated one from the Materials Project"}, "ground_state": {"method": "r²SCAN+rVV10", "program": "our DFT code", "energy_above_hull_meV_per_atom": 0, "magnetic_order_without_4f_moments": "none"}, "notes_on_the_results": {"notes": ["VASP then ran HSE06 on two of the defect's structures and on the perfect cell, with the atoms held. Those are the states that were stable in r²SCAN or might become so, and the hybrid hasn't tested any other charge. The valence-band top is the perfect cell's highest level, moved by r²SCAN's step from its k-point to the true top, and the gap of 0.8 eV is HSE06's by our DFT code. Spin–orbit coupling is left out, and may narrow that gap by up to about 1 eV. The 4f electrons of Sm are held in the core, so any band edge, level or trapping that they would bring is left out.", "As the Fermi level rises through the gap, the defect's charge goes from 0 to −1. (0/−1) is shallow: no deeper state of its hole was found, and a hydrogen-like model with a calculated band mass of 0.95 free-electron masses binds it by under 0.01 eV. No positive state was found to be stable in the gap.", "Counting from the valence-band top, the study from r²SCAN+rVV10's energies, in the same gap, has (0/−1) shallow, under 0.01 eV from the valence-band top by a hydrogen-like model.", "At a charge of −1, its 4 nearest Bi (at first 2.86 Å away) move about 0.2 Å inwards, and its 4 nearest Sm (at first 3.10 Å away) move about 0.05 Å inwards.", "In HSE06 some of the charge is in a band at a charge of 0, so that state is left out.", "These further numbers aren't settled. A state at a charge of 0 isn't counted, since some of the charge is in a band. If it is counted, then by HSE06's own states, at 0 and −1, (0/−1) lies 0.13 eV above the valence-band top. The energy of so spread a hole depends on the cell. At its one k-point, the perfect crystal's highest filled level lies 0.12 eV below the valence-band top, and the hole gains up to 0.08 eV by exchange with itself.", "The remaining notes are on the crystal's structure and ground state.", "A further run in VASP shows that spin–orbit coupling may open, close or invert a gap in the ground state."], "on_the_method": {"known_error": "This sort of defect wasn't checked systematically, but donors' levels deeper than 0.1 eV were 0.3 eV from measured ones on average, and anion vacancies' 0.5 eV."}}, "run_times": {"this_property": ["Our DFT code, r²SCAN single point, 2 runs (20 atoms): 16 s (3×3×3 k-mesh) and 39 s (5×5×5 k-mesh) on 4 vCPUs (Intel Xeon).", "Our DFT code, r²SCAN single point with band energies, 2 runs (20 atoms, 4×4×4 k-mesh): 16 s (bands at 20 k-points) and 30 s (bands at 19 k-points) on 16 vCPUs (Intel Xeon).", "Our DFT code, r²SCAN single point with band energies (20 atoms, 32 k-points, bands at 4 k-points): 34 s on 4 vCPUs (Intel Xeon).", "Our DFT code, HSE06 single point with band energies (20 atoms, 3×3×3 k-mesh, bands at 1 k-point): 1.7 min on 16 vCPUs (AMD EPYC).", "Our DFT code, r²SCAN DFPT Γ-point phonons, permittivity and Born charges with their ground state (20 atoms, 5×5×5 k-mesh, 10×10×10 k-mesh for the field's response in a reduced basis): 19 min on 32 vCPUs (Intel Xeon).", "pydefect, finite-size charge corrections, 5 runs: 2 to 3 s each on 4 vCPUs (AMD EPYC), summing to 14 s.", "Its runs, timed or not, include those on the perfect crystal, and the semilocal search for the defect's structures."]}}